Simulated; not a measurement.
{"formula": "TmMoO4F", "space_group": "C2/m", "property": "point defect", "of": {"defect": "Dy on Tm's site"}, "method": {"name": "DD-RSH-CAM supercell at one k-point, with the atoms held where r²SCAN left them after a search in PBEsol, and corrected for its size, with the 4f electrons of Dy held in the core, as many as Dy³⁺ has", "program": "VASP 6.6.1, with our DFT code for the band gap and the permittivities, and pydefect 0.10.1 for the correction", "known_error": "This sort of defect wasn't checked systematically, but donors' levels deeper than 0.1 eV were 0.4 eV from measured ones on average, and anion vacancies' 0.2 eV; any level at which the 4f shell of Dy gains or loses an electron is missing, and so is any charge that needs one."}, "notes": ["Charges from +2 to −2 were calculated, in a supercell of 56 atoms whose images lie 9.7 Å apart. There, at one mean-value k-point, away from Γ, VASP relaxed 15 defect structures with PBEsol, and then, with r²SCAN, the best at each charge that the defect held. A relaxation stops, often at its first step in the second functional, once it is predicted to gain under 4 meV more in the first or 8 meV in the second, and that gain is counted. One that runs out of steps may have up to 50 meV left. The size correction (after Kumagai and Oba) uses a static permittivity of 7.5 to 9.8 by axis.", "The 4f electrons of Dy are held in the core, so any band edge, level or trapping that they would bring is left out.", "An electron that might trap itself beside it wasn't sought. Only the nearest neighbours are listed, so longer bonds may be left out.", "The remaining notes are on the crystal's structure and ground state.", "Tm is calculated as trivalent, with its 4f electrons held in the core, so their moment and levels are left out. Its PAW file is pslibrary's, regenerated with an added f projector that was set by agreement with VASP.", "Tm's empty 4f level may really lie below the conduction band, and narrow the gap.", "The gap in r²SCAN is usually too narrow, unless a real 4f level lies inside it."], "caution": "Some of these results are doubtful; see the notes after them.", "structure": {"cell": {"a": 9.344, "b": 7.185, "c": 6.868, "beta": 108.5}, "sites": [["Tm", "4i", 0.2017, 0, 0.1052], ["Mo", "4i", 0.3475, 0, 0.7195], ["O", "4i", 0.2605, 0, 0.4548], ["O", "4i", 0.4563, 0, 0.2215], ["O", "8j", 0.2094, 0.3082, 0.158], ["F", "4i", 0.0128, 0, 0.8287]], "relaxed_in": "r²SCAN", "starting_structure": "a calculated one from the Open Quantum Materials Database"}, "values": {"host_band_gap_eV": 7.32, "stable_charges": null, "transition_levels": [{"charges": "+1/0", "above_valence_band_eV": null, "below_conduction_band_eV": null}]}, "ground_state": {"method": "r²SCAN", "program": "our DFT code", "energy_above_hull_meV_per_atom": 28, "magnetic_order_without_4f_moments": "none"}, "notes_on_the_results": {"notes": ["VASP then ran DD-RSH-CAM on two of the defect's structures and on the perfect cell, with the atoms held. Those are the states that were stable in r²SCAN or might become so, and the hybrid hasn't tested any other charge. The valence-band top is the perfect cell's highest level, moved by r²SCAN's step from its k-point to the true top, and the gap of 7.3 eV is DD-RSH-CAM's by our DFT code. The 4f electrons of Tm are held in the core, so any band edge, level or trapping that they would bring is left out. DD-RSH-CAM's share of exact exchange falls from 100% at short range to 32% at long range, which is the inverse of the crystal's electronic permittivity, and is half way between at 0.4 Å. Where a band edge is made of d levels whose shell isn't full, DD-RSH-CAM's gap can be far too wide: by 1 to 3 eV in the monoxides from MnO to NiO (Liu et al., 2020, J. Phys.: Condens. Matter 32, 015502). In our tests it is 0.7 eV too wide in TiO₂, whose shell is empty, and in LiCoO₂, whose cobalt has no moment, it is 6.5 eV where HSE06 gives 4.2.", "The study in r²SCAN has these doubts. A hole traps itself beside it by 0.86 eV, and in the perfect crystal by 0.87 eV, so the defect hardly binds it, and the energy and levels at a charge of +1 aren't counted. The hybrid ran only on its structures, so a level beside a charge of +1 isn't settled here either.", "As the Fermi level rises through the gap, the defect's charge seems to go from +1 to 0. (+1/0) isn't settled, and came out 1.00 eV above the valence-band top and 6.32 eV below the conduction-band bottom. No negative state was found to be stable in the gap.", "Counting from the valence-band top, the study from r²SCAN's energies, in HSE06's gap of 5.2 eV, has (+1/0) at 0.86 eV. That puts (+1/0) 4.36 eV below HSE06's conduction-band bottom. That study's energy at a charge of +1 isn't plain r²SCAN's, whose self-interaction tends to spread a carrier. The trapped hole's energy is taken from its orbital, as calculated in the same structure without that carrier. Not all of that study's levels are settled.", "At a charge of 0, it has 2 F at 2.18 to 2.23 Å and 6 O at 2.27 to 2.61 Å, where Tm had 2 F at 2.14 to 2.19 Å and 6 O at 2.24 to 2.61 Å. At a charge of +1, with one unpaired electron and 93% of the atoms' spin on two F, it has 6 O at 2.17 to 2.50 Å and 2 F at 2.28 to 2.35 Å, where Tm had 2 F at 2.14 to 2.19 Å and 6 O at 2.24 to 2.61 Å, and lies 0.3 Å off the site.", "With self-interaction taken out, the study in r²SCAN traps a hole 0.86 eV from the valence-band top, at a charge of +1. Methods can differ by half an eV or more on such a carrier, even on one structure.", "The remaining notes are on the crystal's structure and ground state.", "The crystal lies 28 meV per atom above another structure of this formula, one from the Materials Project in space group P2_1/c."]}, "run_times": {"this_property": ["Our DFT code, r²SCAN DFPT permittivity and Born charges with their ground state (14 atoms, 48 k-points): 2.0 min on 16 vCPUs (Intel Xeon).", "Our DFT code, RPA@r²SCAN dielectric matrix at one q-point with its ground state (14 atoms, 4 k-points, 912 empty bands, 150 eV screening cutoff): 37 s on 16 vCPUs (Intel Xeon).", "Our DFT code, DD-RSH-CAM single point (14 atoms, 30 k-points): 71 s on 16 vCPUs (Intel Xeon).", "Our DFT code, DD-RSH-CAM's screened stand-in single point with band energies (14 atoms, 30 k-points, bands at 3 k-points): 79 s on 16 vCPUs (Intel Xeon).", "Our DFT code, r²SCAN single point (14 atoms, 48 k-points): 11 s on 4 vCPUs (Intel Xeon).", "Our DFT code, HSE06 single point with band energies (14 atoms, 30 k-points, bands at 3 k-points): 58 s on 16 vCPUs (Intel Xeon).", "Our DFT code, r²SCAN single point with band energies (14 atoms, 105 k-points, bands at 4 k-points): 32 s on 4 vCPUs (Intel Xeon).", "Our DFT code, r²SCAN DFPT Γ-point phonons, permittivity and Born charges with their ground state (14 atoms, 48 k-points): 4.7 min on 16 vCPUs (AMD EPYC).", "pydefect, finite-size charge corrections, 20 runs: 2 to 6 s each on 4 vCPUs, summing to 62 s.", "Its runs, timed or not, include those on the perfect crystal, and the semilocal search for the defect's structures."]}}